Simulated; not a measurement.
{"formula": "MgUB2O7", "space_group": "Pbcm", "property": "Bader charges", "method": {"name": "r²SCAN, with Bader's analysis of the density", "program": "our DFT code", "known_error": "In our tests on over 100 crystals, our DFT code's and VASP's mean charges of an element differed by 0.01 e in the median, and by about 0.3 e at most, in perchlorates, where our DFT code's match a calculation with all the electrons."}, "notes": ["Sites are numbered by element in the order of the structure's list, and are given only where an element's atoms differ by 0.05 e or more.", "A Bader charge is not an oxidation state: in a salt it's usually smaller, and in an alloy it also counts how the atoms share the space.", "Our own script averages the atoms' charges, and gives any maximum of the density on a bond between two like atoms of a non-metal or metalloid to those atoms.", "The values leave out spin–orbit coupling.", "The remaining notes are on the crystal's structure and ground state.", "Where empty 5f levels set the gap, that in r²SCAN can be far narrower than a hybrid functional's, and we haven't tested it against measurement.", "With spin–orbit coupling a gap in r²SCAN is usually too narrow, so it needn't be nearer the real one than the gap without."], "caution": "The crystal's structure or ground state is in some doubt; see the notes after the results.", "values": {"mean_charges_e": {"Mg": 1.78, "U": 3.11, "B": 2.42, "O": -1.39}, "charges_of_unlike_sites_e": {"O1": -1.52, "O2": -1.53, "O3": -1.62, "O4": -1.51, "O5": -1.52, "O6": -1.01}, "mean_basin_volumes_Å3": {"Mg": 4.7, "U": 14.7, "B": 1.8, "O": 16.9}}, "structure": {"cell": {"a": 7.345, "b": 9.777, "c": 7.888}, "sites": [["Mg", "4d", 0.2347, 0.0485, 0.25], ["U", "4d", 0.2233, 0.4478, 0.25], ["B", "4d", 0.129, 0.7419, 0.25], ["B", "4d", 0.4686, 0.7879, 0.25], ["O", "4d", 0.0189, 0.6317, 0.25], ["O", "4d", 0.0756, 0.8729, 0.25], ["O", "4d", 0.3157, 0.7024, 0.25], ["O", "4d", 0.3613, 0.2331, 0.25], ["O", "4d", 0.4567, 0.9265, 0.25], ["O", "8e", 0.2266, 0.0498, 0.5207]], "relaxed_in": "r²SCAN", "starting_structure": "a measured one from the Crystallography Open Database"}, "ground_state": {"method": "r²SCAN", "program": "our DFT code", "energy_above_hull_meV_per_atom": 0, "magnetic_order": "none"}, "notes_on_the_results": {"notes": ["The remaining notes are on the crystal's structure and ground state.", "The ground state's band edges weren't searched for again with spin–orbit coupling, so its gap with that may be too wide."]}, "run_times": {"this_property": ["Our DFT code, r²SCAN single point with Bader charges (44 atoms, 72 k-points): 32 s on 16 vCPUs (AMD EPYC)."]}}